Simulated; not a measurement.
{"formula": "Ca2Rh4Ge3Sb", "space_group": "P-4m2", "property": "relaxed structure and formation energy", "method": {"name": "r²SCAN", "program": "dft", "known_error": "On alloys and other crystals with few anions or none in our tests, it missed measured formation enthalpies by 0.05 eV per atom and volumes by 1.5% on average. Its competing phases and elements may have used any of our builds. Put on one zero, their energies agreed within 0.13 meV per atom in nine of ten, but about one magnetic run in fifty ended in another state."}, "notes": ["A learned potential took the relaxation's first steps, and DFT finished it. No distortion of lower symmetry was looked for, except any that an order of spins or orbitals brings, so the crystal may be unstable against one.", "The values with spin–orbit coupling rest on a further run, with no atom moved. All the others leave it out.", "The hull is built from a list of measured and predicted phases of these elements, in the same method. Most of those were relaxed by a learned potential and then loosely by DFT, which in a few left the potential's cell as it was.", "In our tests the cohesive energies of 22 transition metals missed by 0.4 eV per atom on average, and a compound carries its elements' errors in proportion.", "The states at the Fermi level are averaged over about 0.1 eV.", "A label such as Rh1 counts that element's sites, in the structure's order.", "Our list of phases has no other structure of this formula, so none was compared."], "structure": {"cell": {"a": 4.275, "c": 10.196}, "sites": [["Ca", "2g", 0, 0.5, 0.243], ["Rh", "1a", 0, 0, 0], ["Rh", "1b", 0.5, 0.5, 0], ["Rh", "2g", 0, 0.5, 0.6379], ["Ge", "1c", 0.5, 0.5, 0.5], ["Ge", "2g", 0, 0.5, 0.8778], ["Sb", "1d", 0, 0, 0.5]], "relaxed_in": "r²SCAN", "before_relaxation": {"source": "a calculated one from the Alexandria database", "space_group": "P-4m2", "cell": {"a": 4.321, "c": 10.229}, "sites": [["Ca", "2g", 0, 0.5, 0.2432], ["Rh", "1a", 0, 0, 0], ["Rh", "1b", 0.5, 0.5, 0], ["Rh", "2g", 0, 0.5, 0.638], ["Ge", "1c", 0.5, 0.5, 0.5], ["Ge", "2g", 0, 0.5, 0.8777], ["Sb", "1d", 0, 0, 0.5]]}}, "values": {"formation_energy_eV_per_atom": -0.756, "energy_above_hull_meV_per_atom": 89, "cohesive_energy_eV_per_atom": 4.77, "band_gap_eV": 0.0, "states_at_fermi_level_per_eV_per_atom": 0.46, "unenhanced_sommerfeld_coefficient_mJ_per_K2_per_mol_of_atoms": 1.08, "density_g_per_cm3": 7.41, "volume_Å3_per_atom": 18.64, "magnetic_order": "none", "formation_energy_with_spin_orbit_eV_per_atom": -0.752, "band_gap_with_spin_orbit_eV": 0.0, "states_at_fermi_level_with_spin_orbit_per_eV_per_atom": 0.46, "dimensions_of_bonding": 3, "is_polar": false, "nearest_neighbours_Å": {"Rh–Ge": 2.45, "Rh–Sb": 2.56, "Ca–Rh": 3.26}, "neighbours": {"Ca": "8 Rh (4 at 3.26 and 4 at 3.27 Å), 6 Ge (4 at 3.26 and 2 at 3.38 Å) and 2 Sb at 3.38 Å [1 more Ge at 3.72 Å]", "Rh1 and Rh2": "4 Ge at 2.47 Å, 4 Rh at 3.02 Å and 4 Ca at 3.27 Å", "Rh3": "3 Ge (1 at 2.45 and 2 at 2.56 Å), 2 Sb at 2.56 Å and 4 Ca at 3.26 Å", "Ge1": "4 Rh at 2.56 Å, 4 Sb at 3.02 Å and 4 Ca at 3.38 Å [distorted cuboctahedron]", "Ge2": "5 Rh (1 at 2.45 and 4 at 2.47 Å) and 4 Ca at 3.26 Å [1 more Ca at 3.72 Å]", "Sb": "4 Rh at 2.56 Å, 4 Ge at 3.02 Å and 4 Ca at 3.38 Å [distorted cuboctahedron]"}, "shortest_distances_of_other_pairs_Å": {"Ge–Ge": 3.92}, "lowest_mixture_of_other_formulas": [{"formula": "CaRh2Ge2", "space_group": "I4/mmm", "share_of_atoms": 0.75, "formation_energy_eV_per_atom": -0.867, "structure_is_from": "the Materials Project"}, {"formula": "Ca4Rh7Sb6", "space_group": "Im-3m", "share_of_atoms": 0.212, "formation_energy_eV_per_atom": -0.829, "structure_is_from": "Alexandria"}, {"formula": "RhSb2", "space_group": "P2_1/c", "share_of_atoms": 0.037, "formation_energy_eV_per_atom": -0.505, "structure_is_from": "the Materials Project"}], "energy_above_that_mixture_meV_per_atom": 89}, "notes_on_the_results": {"notes": ["The formation energy is relative to fcc Ca, fcc Rh, diamond Ge and rhombohedral Sb.", "No lower state came from starting with parallel or opposed spins."]}, "run_times": {"relaxation_and_ground_state": ["The learned potential PET-MAD, first guess at the structure, which DFT may not use (10 atoms): 10 s on 4 vCPUs (AMD EPYC).", "r²SCAN single point, 8 runs (10 atoms): from 16 s (192 k-points, light settings) to 53 s (192 k-points, spin-polarised, light settings) on 4 vCPUs (Intel Xeon), summing to 4.2 min.", "r²SCAN single point, 4 runs (20 atoms, spin-polarised, light settings): from 12 s (98 k-points) to 26 s (96 k-points) on 16 vCPUs, summing to 78 s.", "r²SCAN relaxation (10 atoms, 196 k-points, 5 steps): 45 s on 4 vCPUs (Intel Xeon).", "r²SCAN single point with band energies (10 atoms, 256 k-points, bands at 126 k-points): 14 s on 16 vCPUs (AMD EPYC).", "r²SCAN single point with density of states (10 atoms, 147 k-points, 1,176-point k-mesh for the density of states): 46 s on 4 vCPUs (Intel Xeon).", "r²SCAN+SOC single point with density of states (10 atoms, 147 k-points, 1,176-point k-mesh for the density of states): 26 s on 16 vCPUs (AMD EPYC).", "Together these used 55 vCPU-minutes."]}}